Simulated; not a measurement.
{"series": "Responses to fields and strains: ZrO2 with 2n Al on cation sites and n anion vacancies, in a cell of 32 formula units, with the dopants in quasi-random arrangement 3, stress-free", "what_changes": "the number n", "about": "These values are gathered from the members' own records, and the series may have further members that aren't given here. A pair of members is compared in the methods that have both. The methods disagree on it if two put it in opposite orders, each by more than any stated margin, and it's otherwise too close to tell if one is within that margin. Signs are counted likewise. A percentage is null where the mean size is within the margin. Agreement between methods doesn't show that they're right.", "quantities": [{"quantity": "the polar phase's mean static permittivity", "methods_and_checks": ["DFT, for one domain at 0 K, from structures that the learned potential PET-MAD proposed. Each functional has its own relaxations. Against measurements, the static permittivity of stress-free cells in r²SCAN+rVV10 had errors of −31 to +145% (8 values) in HfO2 and its alloys and −11 to +27% (6 values) in ZrO2 and its alloys."], "members": [{"member": "n = 0 (Zr32O64)", "r²SCAN+rVV10": 25.0, "r²SCAN": 25.8, "PBEsol": 26.4, "LDA": 24.5, "HSE06": 24.8}, {"member": "n = 1 (Zr30Al2O63)", "r²SCAN+rVV10": 26.9, "r²SCAN": 27.7, "PBEsol": 28.0, "LDA": 26.8, "HSE06": 26.5}, {"member": "n = 2 (Zr28Al4O62)", "note": "No value in r²SCAN+rVV10. It relaxed to a structure nearer to the tetragonal phase."}], "agreement": {"margin": 0.3, "all methods": {"on_each_member's_sign": {"agree": 2, "disagree": 0}, "on_each_pair's_order": {"agree": 1, "disagree": 0}}, "r²SCAN against r²SCAN+rVV10": {"on_each_member's_sign": {"agree": 2, "disagree": 0}, "on_each_pair's_order": {"agree": 1, "disagree": 0}, "mean_difference": 0.8, "mean_absolute_difference_as_percent_of_the_mean_size": 3.1, "mean_absolute_difference_in_changes_between_members_as_percent_of_their_mean_size": 0.0}, "PBEsol against r²SCAN+rVV10": {"on_each_member's_sign": {"agree": 2, "disagree": 0}, "on_each_pair's_order": {"agree": 1, "disagree": 0}, "mean_difference": 1.25, "mean_absolute_difference_as_percent_of_the_mean_size": 4.8, "mean_absolute_difference_in_changes_between_members_as_percent_of_their_mean_size": 15.8}, "LDA against r²SCAN+rVV10": {"on_each_member's_sign": {"agree": 2, "disagree": 0}, "on_each_pair's_order": {"agree": 1, "disagree": 0}, "mean_difference": -0.3, "mean_absolute_difference_as_percent_of_the_mean_size": 1.2, "mean_absolute_difference_in_changes_between_members_as_percent_of_their_mean_size": 21.1}, "HSE06 against r²SCAN+rVV10": {"on_each_member's_sign": {"agree": 2, "disagree": 0}, "on_each_pair's_order": {"agree": 1, "disagree": 0}, "mean_difference": -0.3, "mean_absolute_difference_as_percent_of_the_mean_size": 1.2, "mean_absolute_difference_in_changes_between_members_as_percent_of_their_mean_size": 10.5}}}, {"quantity": "the polar phase's e33, in C/m²", "methods_and_checks": ["DFT, for one domain at 0 K, from structures that the learned potential PET-MAD proposed. Each functional has its own relaxations. Signs are for an axis along the polarisation, as counted from the fluorite structure. This quantity wasn't checked against measurements in HfO2 or ZrO2."], "members": [{"member": "n = 0 (Zr32O64)", "r²SCAN+rVV10": -1.66, "r²SCAN": -1.48, "PBEsol": -1.56, "LDA": -1.78, "HSE06": -1.41}, {"member": "n = 1 (Zr30Al2O63)", "r²SCAN+rVV10": -1.82, "r²SCAN": -1.59, "PBEsol": -1.84, "LDA": -2.06, "HSE06": -1.5}, {"member": "n = 2 (Zr28Al4O62)", "note": "No value in r²SCAN+rVV10. It relaxed to a structure nearer to the tetragonal phase."}], "agreement": {"margin": 0.015, "all methods": {"on_each_member's_sign": {"agree": 2, "disagree": 0}, "on_each_pair's_order": {"agree": 1, "disagree": 0}}, "r²SCAN against r²SCAN+rVV10": {"on_each_member's_sign": {"agree": 2, "disagree": 0}, "on_each_pair's_order": {"agree": 1, "disagree": 0}, "mean_difference": 0.205, "mean_absolute_difference_as_percent_of_the_mean_size": 11.8, "mean_absolute_difference_in_changes_between_members_as_percent_of_their_mean_size": 31.2}, "PBEsol against r²SCAN+rVV10": {"on_each_member's_sign": {"agree": 2, "disagree": 0}, "on_each_pair's_order": {"agree": 1, "disagree": 0}, "mean_difference": 0.04, "mean_absolute_difference_as_percent_of_the_mean_size": 3.4, "mean_absolute_difference_in_changes_between_members_as_percent_of_their_mean_size": 75.0}, "LDA against r²SCAN+rVV10": {"on_each_member's_sign": {"agree": 2, "disagree": 0}, "on_each_pair's_order": {"agree": 1, "disagree": 0}, "mean_difference": -0.18, "mean_absolute_difference_as_percent_of_the_mean_size": 10.3, "mean_absolute_difference_in_changes_between_members_as_percent_of_their_mean_size": 75.0}, "HSE06 against r²SCAN+rVV10": {"on_each_member's_sign": {"agree": 2, "disagree": 0}, "on_each_pair's_order": {"agree": 1, "disagree": 0}, "mean_difference": 0.285, "mean_absolute_difference_as_percent_of_the_mean_size": 16.4, "mean_absolute_difference_in_changes_between_members_as_percent_of_their_mean_size": 43.8}}}, {"quantity": "the polar phase's d33 with its plane clamped, in pm/V", "methods_and_checks": ["DFT, for one domain at 0 K, from structures that the learned potential PET-MAD proposed. Each functional has its own relaxations. Signs are for an axis along the polarisation, as counted from the fluorite structure. This quantity wasn't checked against measurements in HfO2 or ZrO2."], "members": [{"member": "n = 0 (Zr32O64)", "r²SCAN+rVV10": -4.43, "r²SCAN": -3.9, "PBEsol": -4.29, "LDA": -4.76, "HSE06": -3.56}, {"member": "n = 1 (Zr30Al2O63)", "r²SCAN+rVV10": -4.84, "r²SCAN": -4.19, "PBEsol": -5.26, "LDA": -5.86, "HSE06": -3.84}, {"member": "n = 2 (Zr28Al4O62)", "note": "No value in r²SCAN+rVV10. It relaxed to a structure nearer to the tetragonal phase."}], "agreement": {"margin": 0.05, "all methods": {"on_each_member's_sign": {"agree": 2, "disagree": 0}, "on_each_pair's_order": {"agree": 1, "disagree": 0}}, "r²SCAN against r²SCAN+rVV10": {"on_each_member's_sign": {"agree": 2, "disagree": 0}, "on_each_pair's_order": {"agree": 1, "disagree": 0}, "mean_difference": 0.59, "mean_absolute_difference_as_percent_of_the_mean_size": 12.7, "mean_absolute_difference_in_changes_between_members_as_percent_of_their_mean_size": 29.3}, "PBEsol against r²SCAN+rVV10": {"on_each_member's_sign": {"agree": 2, "disagree": 0}, "on_each_pair's_order": {"agree": 1, "disagree": 0}, "mean_difference": -0.14, "mean_absolute_difference_as_percent_of_the_mean_size": 6.0, "mean_absolute_difference_in_changes_between_members_as_percent_of_their_mean_size": 136.6}, "LDA against r²SCAN+rVV10": {"on_each_member's_sign": {"agree": 2, "disagree": 0}, "on_each_pair's_order": {"agree": 1, "disagree": 0}, "mean_difference": -0.675, "mean_absolute_difference_as_percent_of_the_mean_size": 14.6, "mean_absolute_difference_in_changes_between_members_as_percent_of_their_mean_size": 168.3}, "HSE06 against r²SCAN+rVV10": {"on_each_member's_sign": {"agree": 2, "disagree": 0}, "on_each_pair's_order": {"agree": 1, "disagree": 0}, "mean_difference": 0.935, "mean_absolute_difference_as_percent_of_the_mean_size": 20.2, "mean_absolute_difference_in_changes_between_members_as_percent_of_their_mean_size": 31.7}}}, {"quantity": "the tetragonal phase's mean static permittivity", "methods_and_checks": ["DFT, for one domain at 0 K, from structures that the learned potential PET-MAD proposed. Each functional has its own relaxations. Against measurements, the static permittivity of stress-free cells in r²SCAN+rVV10 had errors of −31 to +145% (8 values) in HfO2 and its alloys and −11 to +27% (6 values) in ZrO2 and its alloys."], "members": [{"member": "n = 0 (Zr32O64)", "r²SCAN+rVV10": 48.7, "r²SCAN": 56.8, "PBEsol": 51.5, "LDA": 40.2, "HSE06": 52.3}, {"member": "n = 1 (Zr30Al2O63)", "r²SCAN+rVV10": 41.5, "r²SCAN": 47.1, "PBEsol": 44.3, "LDA": 36.4, "HSE06": 45.4}, {"member": "n = 2 (Zr28Al4O62)", "note": "In every method the tetragonal cell has distorted with the cell's own period, and only 57% of the Hf and Zr that could have eight bonds keep them. That can halve its permittivity.", "r²SCAN+rVV10": 27.0, "r²SCAN": 27.6, "PBEsol": 29.2, "LDA": 27.6, "HSE06": 26.8}], "agreement": {"margin": 0.4, "all methods": {"on_each_member's_sign": {"agree": 3, "disagree": 0}, "on_each_pair's_order": {"agree": 3, "disagree": 0}}, "r²SCAN against r²SCAN+rVV10": {"on_each_member's_sign": {"agree": 3, "disagree": 0}, "on_each_pair's_order": {"agree": 3, "disagree": 0}, "mean_difference": 4.77, "mean_absolute_difference_as_percent_of_the_mean_size": 12.2, "mean_absolute_difference_in_changes_between_members_as_percent_of_their_mean_size": 34.6}, "PBEsol against r²SCAN+rVV10": {"on_each_member's_sign": {"agree": 3, "disagree": 0}, "on_each_pair's_order": {"agree": 3, "disagree": 0}, "mean_difference": 2.6, "mean_absolute_difference_as_percent_of_the_mean_size": 6.7, "mean_absolute_difference_in_changes_between_members_as_percent_of_their_mean_size": 2.8}, "LDA against r²SCAN+rVV10": {"on_each_member's_sign": {"agree": 3, "disagree": 0}, "on_each_pair's_order": {"agree": 3, "disagree": 0}, "mean_difference": -4.33, "mean_absolute_difference_as_percent_of_the_mean_size": 12.1, "mean_absolute_difference_in_changes_between_members_as_percent_of_their_mean_size": 41.9}, "HSE06 against r²SCAN+rVV10": {"on_each_member's_sign": {"agree": 3, "disagree": 0}, "on_each_pair's_order": {"agree": 3, "disagree": 0}, "mean_difference": 2.43, "mean_absolute_difference_as_percent_of_the_mean_size": 6.6, "mean_absolute_difference_in_changes_between_members_as_percent_of_their_mean_size": 18.9}}}, {"quantity": "the monoclinic phase's mean static permittivity", "methods_and_checks": ["DFT, for one domain at 0 K, from structures that the learned potential PET-MAD proposed. Each functional has its own relaxations. Against measurements, the static permittivity of stress-free cells in r²SCAN+rVV10 had errors of −31 to +145% (8 values) in HfO2 and its alloys and −11 to +27% (6 values) in ZrO2 and its alloys."], "members": [{"member": "n = 0 (Zr32O64)", "r²SCAN+rVV10": 19.8, "r²SCAN": 20.1, "PBEsol": 20.6, "LDA": 19.5, "HSE06": 19.2}, {"member": "n = 1 (Zr30Al2O63)", "r²SCAN+rVV10": 19.3, "r²SCAN": 19.7, "PBEsol": 20.7, "LDA": 19.3, "HSE06": 19.1}, {"member": "n = 2 (Zr28Al4O62)", "r²SCAN+rVV10": 19.0, "r²SCAN": 19.3, "PBEsol": 19.9, "LDA": 18.9, "HSE06": 18.8}], "agreement": {"margin": 0.2, "all methods": {"on_each_member's_sign": {"agree": 3, "disagree": 0}, "on_each_pair's_order": {"agree": 2, "disagree": 0, "too_close_to_tell": 1}}, "r²SCAN against r²SCAN+rVV10": {"on_each_member's_sign": {"agree": 3, "disagree": 0}, "on_each_pair's_order": {"agree": 3, "disagree": 0}, "mean_difference": 0.333, "mean_absolute_difference_as_percent_of_the_mean_size": 1.7, "mean_absolute_difference_in_changes_between_members_as_percent_of_their_mean_size": 12.5}, "PBEsol against r²SCAN+rVV10": {"on_each_member's_sign": {"agree": 3, "disagree": 0}, "on_each_pair's_order": {"agree": 2, "disagree": 0, "too_close_to_tell": 1}, "mean_difference": 1.03, "mean_absolute_difference_as_percent_of_the_mean_size": 5.3, "mean_absolute_difference_in_changes_between_members_as_percent_of_their_mean_size": 75.0}, "LDA against r²SCAN+rVV10": {"on_each_member's_sign": {"agree": 3, "disagree": 0}, "on_each_pair's_order": {"agree": 2, "disagree": 0, "too_close_to_tell": 1}, "mean_difference": -0.133, "mean_absolute_difference_as_percent_of_the_mean_size": 0.7, "mean_absolute_difference_in_changes_between_members_as_percent_of_their_mean_size": 37.5}, "HSE06 against r²SCAN+rVV10": {"on_each_member's_sign": {"agree": 3, "disagree": 0}, "on_each_pair's_order": {"agree": 2, "disagree": 0, "too_close_to_tell": 1}, "mean_difference": -0.333, "mean_absolute_difference_as_percent_of_the_mean_size": 1.7, "mean_absolute_difference_in_changes_between_members_as_percent_of_their_mean_size": 50.0}}}]}